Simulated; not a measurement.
{"formula": "Sr7CaCoFe7O24", "space_group": "R3m", "property": "electric field gradients and quadrupole couplings", "method": {"name": "r²SCAN+U (U = 2.3 eV on Co and 2.5 eV on Fe)", "program": "dft", "known_error": "In our tests on 74 crystals, none a known magnet or with a U, 83 quadrupole couplings lay typically 10% from the measured ones, but small ones can be far off, and in four salts with nearly degenerate d orbitals Fe's Mössbauer splittings were mostly 1.6 to 3 times too large."}, "notes": ["The gradients are for atoms at rest. Vzz is the tensor's principal value of largest size. A coupling is the size of eQVzz/h, for the isotope's tabulated quadrupole moment Q (Stone, IAEA, INDC(NDS)-0833, 2021). A site's number counts its element's sites in the structure's order.", "The gradients are those of the magnetic state, whose order, uneven filling of the orbitals or slight distortion can give a site a gradient or an asymmetry that the structure's symmetry forbids. Where it makes a site's atoms differ, the largest is given. An NQR line leaves out the hyperfine field of that order, which would split it.", "The remaining notes are on the crystal's structure and ground state.", "r²SCAN+U can choose the wrong magnetic order, or give one to a crystal that really has none."], "caution": "The crystal's structure or ground state is in some doubt; see the notes after the results.", "values": {"sites": {"Sr1": {"Vzz_1e21_V_per_m2": -0.14, "asymmetry": 0.0, "isotope": "87Sr", "quadrupole_coupling_size_MHz": 1.02, "highest_NQR_line_MHz": 0.17}, "Sr2": {"Vzz_1e21_V_per_m2": -0.44, "asymmetry": 0.13, "isotope": "87Sr", "quadrupole_coupling_size_MHz": 3.28, "highest_NQR_line_MHz": 0.546}, "Sr3": {"Vzz_1e21_V_per_m2": -0.72, "asymmetry": 0.08, "isotope": "87Sr", "quadrupole_coupling_size_MHz": 5.3, "highest_NQR_line_MHz": 0.883}, "Ca": {"Vzz_1e21_V_per_m2": -0.09, "asymmetry": 0.0, "isotope": "43Ca", "quadrupole_coupling_size_MHz": 0.085, "highest_NQR_line_MHz": 0.018}, "Co": {"Vzz_1e21_V_per_m2": 11.0, "asymmetry": 0.0, "Vzz_axis": "along c", "isotope": "59Co", "quadrupole_coupling_size_MHz": 111, "highest_NQR_line_MHz": 23.9}, "Fe1": {"Vzz_1e21_V_per_m2": -0.05, "asymmetry": 0.0}, "Fe2": {"Vzz_1e21_V_per_m2": null}, "Fe3": {"Vzz_1e21_V_per_m2": -1.35, "asymmetry": 0.12}, "O1": {"Vzz_1e21_V_per_m2": 13.9, "asymmetry": 0.06, "isotope": "17O", "quadrupole_coupling_size_MHz": 8.59, "highest_NQR_line_MHz": 2.57}, "O2": {"Vzz_1e21_V_per_m2": 13.3, "asymmetry": 0.04, "isotope": "17O", "quadrupole_coupling_size_MHz": 8.24, "highest_NQR_line_MHz": 2.47}, "O3": {"Vzz_1e21_V_per_m2": 13.2, "asymmetry": 0.01, "isotope": "17O", "quadrupole_coupling_size_MHz": 8.15, "highest_NQR_line_MHz": 2.45}, "O4": {"Vzz_1e21_V_per_m2": 13.9, "asymmetry": 0.11, "isotope": "17O", "quadrupole_coupling_size_MHz": 8.6, "highest_NQR_line_MHz": 2.58}, "O5": {"Vzz_1e21_V_per_m2": 13.2, "asymmetry": 0.05, "isotope": "17O", "quadrupole_coupling_size_MHz": 8.17, "highest_NQR_line_MHz": 2.45}, "O6": {"Vzz_1e21_V_per_m2": 13.1, "asymmetry": 0.03, "isotope": "17O", "quadrupole_coupling_size_MHz": 8.08, "highest_NQR_line_MHz": 2.42}}}, "structure": {"cell": {"a": 10.839, "c": 13.284}, "sites": [["Sr", "3a", 0, 0, 0], ["Sr", "9b", 0.1657, 0.8343, 0.332], ["Sr", "9b", 0.1677, 0.8323, 0.8329], ["Ca", "3a", 0, 0, 0.4955], ["Co", "3a", 0, 0, 0.2496], ["Fe", "3a", 0, 0, 0.7482], ["Fe", "9b", 0.1661, 0.8339, 0.5821], ["Fe", "9b", 0.1671, 0.8329, 0.0826], ["O", "9b", 0.0842, 0.9158, 0.1656], ["O", "9b", 0.0827, 0.9173, 0.6643], ["O", "9b", 0.2497, 0.7503, 0.4987], ["O", "9b", 0.2506, 0.7494, 1.0018], ["O", "18c", 0.0008, 0.2478, 0.4996], ["O", "18c", 0.083, 0.4156, 0.6652]], "relaxed_in": "r²SCAN+U (U = 2.3 eV on Co and 2.5 eV on Fe)", "starting_structure": "a calculated one from the Materials Project"}, "ground_state": {"method": "r²SCAN+U", "program": "dft", "energy_above_hull_meV_per_atom": 21, "magnetic_order": "ferromagnetic"}, "notes_on_the_results": {"notes": ["In 10²¹ V/m², Vzz comes out as +0.5 (asymmetry 0.12) at Fe2. That isn't given as a value, since it changes much with the k-points.", "By Löwdin's projections, Co's d orbitals hold 7.07 electrons, and dxy + dx²−y² − (dxz + dyz)/2 − dz² is +0.39, with z along the axis of Vzz. These counts move charge from anions to cations, so they compare only between sites with like neighbours, and to about 0.03 electron. A positive imbalance makes Vzz more positive, but uneven p orbitals, which aren't counted, often outweigh it.", "At Sr1, Sr2, Sr3, Ca, Fe1, Fe3, O1, O2, O3, O4, O5 and O6, a coarser mesh of k-points may change the gradient by up to a quarter, or by 0.04 × 10²¹ V/m² where it is small.", "The remaining notes are on the crystal's structure and ground state.", "The Co and Fe ions lie on a symmetry axis and, by a rough count from the net moment, may have their d level partly filled, and no run started from a Jahn–Teller distortion that alternates from ion to ion. So r²SCAN+U could have missed a gap that needs such a distortion, or an order of the orbitals or charges.", "The electrons with a U may settle in several states, and this is the lowest that a search found in this cell.", "The crystal comes out as a metal with its U, which suits insulators: a U favours moments, and an order of charges or orbitals that would open a gap can be missed."]}, "run_times": {"this_property": ["r²SCAN+U single point with electric field gradients, 2 runs (40 atoms, spin-polarised): 1.9 min (128 k-points) and 6.1 min (256 k-points) on 16 vCPUs (Intel Xeon).", "r²SCAN+U single point (40 atoms, 256 k-points, spin-polarised): 4.4 min on 16 vCPUs (Intel Xeon).", "Together these used 3.3 vCPU-hours."]}}